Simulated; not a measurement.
{"formula": "Cs2LiMoCl6", "space_group": "R-3m", "property": "magnetic ground state among collinear orders", "method": {"name": "r²SCAN+U+rVV10 (U = 2.7 eV on Mo)", "program": "dft", "known_error": "On oxides and halides with a U in our tests, it told rightly whether a magnet has a net moment or is an antiferromagnet in 158 of 184, missed measured ordered moments by 0.3 μB on average, and gave an order to 10 of 11 that really have none. Its competing phases and elements may have used any of our builds. Put on one zero, their energies agreed within 0.13 meV per atom in nine of ten, but about one magnetic run in fifty ended in another state."}, "notes": ["The moments are spins alone, and a site's is that within a sphere whose radius is about 0.4 of its atom's shortest bond. That holds only a third to three quarters of a 4d or 5d ion's spin.", "A label such as Mo1 counts that element's sites, in the structure's order."], "caution": "Some of these results are doubtful; see the notes after them.", "values": {"magnetic_order": "antiferromagnetic", "kind_of_order_is_decided_in_this_method": true, "net_moment_μB_per_formula_unit": 0.0, "site_moments_μB": {"Mo1": [2.15, -2.15], "Mo2": [2.14, -2.14]}, "list_of_orders": [{"order": "the ground state's order (spins opposed in 2/3 of the Mo1–Mo1 pairs at 7.20 Å and 1/3 of the Mo1–Mo2 pairs at 7.25 Å)", "energy_meV_per_magnetic_atom": -1.1}, {"order": "spins opposed in 2/3 of the Mo1–Mo1 pairs at 7.20 Å and half of the Mo1–Mo2 pairs at 7.25 Å", "energy_meV_per_magnetic_atom": -1.0}, {"order": "spins opposed in 2/3 of the Mo1–Mo1 pairs at 7.20 Å and 2/3 of the Mo1–Mo2 pairs at 7.25 Å", "energy_meV_per_magnetic_atom": -1.0}, {"order": "parallel spins", "energy_meV_per_magnetic_atom": 0}]}, "structure": {"cell": {"a": 7.203, "c": 35.602}, "sites": [["Cs", "6c", 0, 0, 0.1258], ["Cs", "6c", 0, 0, 0.2902], ["Li", "6c", 0, 0, 0.4121], ["Mo", "3a", 0, 0, 0], ["Mo", "3b", 0, 0, 0.5], ["Cl", "18h", 0.1586, 0.8414, 0.4585], ["Cl", "18h", 0.1621, 0.8379, 0.04]], "relaxed_in": "r²SCAN+U+rVV10 (U = 2.7 eV on Mo)", "starting_structure": "a calculated one from the Alexandria database"}, "ground_state": {"method": "r²SCAN+U+rVV10", "program": "dft", "energy_above_hull_meV_per_atom": 0}, "notes_on_the_results": {"notes": ["By their coarse meshes of k-points, the list's energies can be several meV off.", "Spins are opposed in 2/3 of the Mo1–Mo1 pairs at 7.20 Å and in 2/3 of the Mo2–Mo2 pairs at 7.20 Å. The spins form alternating (012) layers, 5.9 Å apart. With its spins parallel, the net moment is 3.00 μB per formula unit, which counts the spin outside the spheres too. The spins lie 7.2 Å or more apart and hardly couple, so they would be paramagnetic at all but the lowest temperatures.", "This is the lowest state found from eight collinear starts. The list's distances and energies, per Mo, are from rougher runs with fewer k-points, on the structure relaxed from parallel spins. With the full k-points, and relaxed only where that promised a gain, this state lies 1.1 meV per Mo below parallel spins. Relaxing this order promised next to no gain, so its structure is the one to which the parallel start relaxed. The list leaves out further states, from −0.4 up.", "The gap in r²SCAN+U+rVV10 may be too narrow, but a U on Mo or W can also open a gap in a crystal that is really a metal."]}}